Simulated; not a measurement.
{"formula": "Cs4RbK3Cl8", "space_group": "R-3m", "property": "Bader charges", "method": {"name": "r²SCAN+rVV10, with Bader's analysis of the density", "program": "our DFT code", "known_error": "In our tests on over 100 crystals, our DFT code's and VASP's mean charges of an element differed by 0.01 e in the median, and by about 0.3 e at most, in perchlorates, where our DFT code's match a calculation with all the electrons."}, "notes": ["A Bader charge is not an oxidation state: in a salt it's usually smaller, and in an alloy it also counts how the atoms share the space.", "Our own script averages the atoms' charges, and gives any maximum of the density on a bond between two like atoms of a non-metal or metalloid to those atoms.", "The remaining notes are on the crystal's structure and ground state.", "The gap of a halide in r²SCAN+rVV10 is typically 25 to 35% too narrow, by our tests."], "values": {"mean_charges_e": {"Cs": 0.85, "Rb": 0.85, "K": 0.86, "Cl": -0.85}, "mean_basin_volumes_Å3": {"Cs": 39.1, "Rb": 28.2, "K": 22.3, "Cl": 39.6}}, "structure": {"cell": {"a": 9.284, "c": 23.255}, "sites": [["Cs", "3a", 0, 0, 0], ["Cs", "9e", 0.5, 0, 0], ["Rb", "3b", 0, 0, 0.5], ["K", "9d", 0.5, 0, 0.5], ["Cl", "6c", 0, 0, 0.2405], ["Cl", "18h", 0.1636, 0.8364, 0.0918]], "relaxed_in": "r²SCAN+rVV10", "starting_structure": "a calculated one from the Alexandria database"}, "ground_state": {"method": "r²SCAN+rVV10", "program": "our DFT code", "energy_above_hull_meV_per_atom": 31, "magnetic_order": "none"}, "run_times": {"this_property": ["Our DFT code, r²SCAN+rVV10 single point with Bader charges (16 atoms, 4×4×4 k-mesh): 38 s on 4 vCPUs (Intel Xeon)."]}}